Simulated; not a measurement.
{"formula": "Na2Mn2PdO6", "space_group": "C2/m", "property": "Bader charges", "method": {"name": "r²SCAN+U (U = 1.7 eV on Mn), with Bader's analysis of the density", "program": "our DFT code", "known_error": "In our tests on over 100 crystals, our DFT code's and VASP's mean charges of an element differed by 0.01 e in the median, and by about 0.3 e at most, in perchlorates, where our DFT code's match a calculation with all the electrons."}, "notes": ["A Bader charge is not an oxidation state: in a salt it's usually smaller, and in an alloy it also counts how the atoms share the space.", "Our own script averages the atoms' charges, and gives any maximum of the density on a bond between two like atoms of a non-metal or metalloid to those atoms.", "The remaining notes are on the crystal's structure and ground state.", "In our tests on oxides, the gap in r²SCAN with a U missed measured ones by 0.5 eV on average, and was about as often too wide as too narrow.", "r²SCAN+U can choose the wrong magnetic order, or give one to a crystal that really has none."], "values": {"mean_charges_e": {"Na": 0.88, "Mn": 1.8, "Pd": 1.44, "O": -1.13}, "mean_basin_volumes_Å3": {"Na": 8.1, "Mn": 8.2, "Pd": 11.2, "O": 14.2}}, "structure": {"cell": {"a": 5.468, "b": 8.744, "c": 5.778, "beta": 110.06}, "sites": [["Na", "4g", 0, 0.1718, 0], ["Mn", "4h", 0, 0.334, 0.5], ["Pd", "2c", 0, 0, 0.5], ["O", "4i", 0.2644, 0, 0.3243], ["O", "8j", 0.2057, 0.1752, 0.7006]], "relaxed_in": "r²SCAN+U (U = 1.7 eV on Mn)", "starting_structure": "a calculated one from the Alexandria database"}, "ground_state": {"method": "r²SCAN+U", "program": "our DFT code", "energy_above_hull_meV_per_atom": 64, "magnetic_order": "antiferromagnetic"}, "run_times": {"this_property": ["Our DFT code, r²SCAN+U single point with Bader charges (11 atoms, 294 k-points, spin-polarised): 51 s on 16 vCPUs (Intel Xeon)."]}}